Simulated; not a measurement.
{"formula": "Ag2SiS3", "space_group": "P2_1/c", "property": "effective masses", "method": {"name": "r²SCAN without spin–orbit coupling or phonons, as the bare bands' conductivity masses, averaged over each edge's carriers at 300 K", "program": "The DFT code and BoltzTraP2 26.3.1", "known_error": "In our tests against HSE06 with spin–orbit coupling, r²SCAN's mean masses were 8% off for the electrons of 12 semiconductors and 13% off for the holes of nine, which were mostly too light."}, "notes": ["A carrier's mass is the harmonic mean over directions.", "The distance to the next band is the least at one k-point, among the states within 0.1 eV of the edge.", "Spin–orbit coupling splits a degenerate valence top, and can make the holes' density-of-states mass lighter.", "Coordinates of k are in the reciprocal axes of the conventional cell.", "The remaining notes are on the crystal's structure and ground state.", "r²SCAN puts Cu's and Ag's filled d levels too high, so such a compound's gap is typically 0.6 to 1.1 eV too narrow, and can close."], "caution": "The crystal's structure or ground state is in some doubt; see the notes after the results.", "values": {"electron_mass_mₑ": 0.28, "electron_masses_by_direction_mₑ": {"at 9° from the normal to the bc plane": 0.26, "along b": 0.28, "at 9° from c": 0.31}, "electron_density_of_states_mass_mₑ": 0.27, "effective_density_of_conduction_states_at_300_K_per_cm3": 3.6e+18, "conduction_bottom_at": "Γ", "distance_to_the_next_conduction_band_eV": 0.96, "hole_mass_mₑ": 2.0, "hole_masses_by_direction_mₑ": {"normal to the ab plane": 1.3, "along a": 2.6, "along b": 2.6}, "hole_density_of_states_mass_mₑ": 3.3, "effective_density_of_valence_states_at_300_K_per_cm3": 1.5e+20, "valence_top_at": "zone-boundary point k = (0.5, 0.5, −0.5)", "distance_to_the_next_valence_band_eV": 0.0}, "structure": {"cell": {"a": 6.642, "b": 6.657, "c": 13.241, "beta": 118.19}, "sites": [["Ag", "4e", 0.0089, 0.1092, 0.3931], ["Ag", "4e", 0.2559, 0.5299, 0.7522], ["Si", "4e", 0.3447, 0.6547, 0.4995], ["S", "4e", 0.0589, 0.7499, 0.3485], ["S", "4e", 0.3478, 0.1705, 0.0199], ["S", "4e", 0.391, 0.7035, 0.1501]], "relaxed_in": "r²SCAN", "starting_structure": "a calculated one from the Materials Project"}, "ground_state": {"method": "r²SCAN", "program": "dft", "energy_above_hull_meV_per_atom": 3, "magnetic_order": "none"}, "notes_on_the_results": {"notes": ["Two bands meet at the valence top.", "The remaining notes are on the crystal's structure and ground state.", "Learned potentials relaxed some other structures of this formula and put them higher, and DFT didn't calculate them, so one may still be lower."]}, "run_times": {"this_property": ["r²SCAN single point with band energies, 6 runs (24 atoms, 18 k-points): from 11 s (bands at 39 k-points) to 99 s (bands at 320 k-points) on 16 vCPUs, summing to 5.6 min.", "BoltzTraP2, band interpolation and Boltzmann transport (24 atoms, 5 bands, 653 irreducible k-points): 21 s on 4 vCPUs (AMD EPYC).", "Together these used 90 vCPU-minutes."]}}